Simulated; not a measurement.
{"formula": "Y2AlGe3", "space_group": "Pnma", "property": "surface energy and work function", "of": {"face": "(0 0 1)", "termination": "Y, with Ge at 0.29 Å beneath it as cut"}, "method": {"name": "r²SCAN on a slab", "program": "dft", "known_error": "In our r²SCAN tests, work functions were 0.2 eV too low on average and up to 0.7 (37 faces of 16 crystals), and five elements' mean surface energies within 21% of measurement; compounds' are untested."}, "notes": ["The surface stress is rough: in our test on one face of a metal, it went from 0.8 to 1.9 N/m with the mesh and the thickness.", "The cut breaks 27.9 Y–Ge (3.14 to 3.29 Å) and 7.0 Ge–Ge (2.52 Å) bonds per nm², for the two new faces together.", "The slab is bare and stoichiometric. A learned potential (PET-OMat) chose its cut and starting positions, from which r²SCAN relaxed it. A reconstruction may have been missed, and no other thickness was tried."], "structure": {"cell": {"a": 6.803, "b": 4.21, "c": 17.692}, "sites": [["Y", "4c", 0.1751, 0.25, 0.203], ["Y", "4c", 0.1661, 0.25, 0.4137], ["Al", "4c", 0.4484, 0.25, 0.5622], ["Ge", "4c", 0.0267, 0.25, 0.6774], ["Ge", "4c", 0.1374, 0.25, 0.8136], ["Ge", "4c", 0.2475, 0.25, 0.0332]], "relaxed_in": "r²SCAN", "starting_structure": "a calculated one from the Materials Project", "slab": {"atoms": 24, "thickness_A": 17.7, "surface_cell": {"a": 4.21, "b": 6.8, "gamma": 90.0}}}, "values": {"surface_energy_J_per_m2": 1.0, "work_function_eV": 4.02, "tensile_surface_stress_averaged_over_directions_N_per_m": 2.5, "outer_atoms_move_out_from_slab_middle_A": {"Y": -0.05}}, "ground_state": {"method": "r²SCAN", "program": "dft", "energy_above_hull_meV_per_atom": 6, "magnetic_order": "none"}, "notes_on_the_results": {"notes": ["Another cut of this face gives 0.97 J/m², as the mean of its two sides."]}, "run_times": {"this_property": ["The learned potential PET-OMat, first guess at the structure, which DFT may not use (24 atoms): 9 s on 4 vCPUs (AMD EPYC).", "The learned potential PET-OMat, screening and relaxations of candidate slabs, 3 runs (at most 112 atoms): from 66 s (1 face) to 5.3 min (14 faces) on 16 vCPUs (AMD EPYC), summing to 8.0 min.", "r²SCAN relaxation in a fixed cell, 2 runs (48 atoms, cell with vacuum, 6 steps): 67 s (18 k-points) and 74 s (27 k-points) on 16 vCPUs (AMD EPYC).", "r²SCAN relaxation in a fixed cell (48 atoms, 27 k-points, cell with vacuum, 7 steps): 7 s on one H100 GPU.", "r²SCAN relaxation in a fixed cell (24 atoms, 54 k-points, cell with vacuum, 7 steps): 2.2 min on 4 vCPUs (AMD EPYC 9R45).", "r²SCAN single point, 3 runs: from 43 s (24 atoms, 520 k-points) to 2.3 min (48 atoms, 52 k-points, cell with vacuum) on 16 vCPUs (AMD EPYC), summing to 4.2 min.", "r²SCAN single point, 4 runs: from 1.9 min (48 atoms, 39 k-points, cell with vacuum) to 3.4 min (24 atoms, 104 k-points, cell with vacuum) on 4 vCPUs (Intel Xeon), summing to 10 min.", "r²SCAN relaxation in a fixed cell, 2 runs (cell with vacuum): 22 s (24 atoms, 54 k-points, 6 steps) and 59 s (48 atoms, 18 k-points, 7 steps) on 16 vCPUs (AMD EPYC).", "r²SCAN single point, 2 runs (cell with vacuum): 41 s (24 atoms, 104 k-points) and 54 s (48 atoms, 39 k-points) on 16 vCPUs (AMD EPYC).", "Together these used 5.5 vCPU-hours and 7 s of an H100.", "These runs were for 6 cuts of its faces together."]}}